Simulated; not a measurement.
{"formula": "LiSr3IrO6", "space_group": "C2/c", "property": "band gap", "method": {"name": "HSE06, without phonons or spin–orbit coupling", "program": "The DFT code (and the DFT code for the ground state's spin–orbit coupling)", "known_error": "In our one test on a magnet of a 4d or 5d metal HSE06's gap was about 2 eV wider than the measured one, and in 44 magnetic insulators of 3d metals it missed by 0.7 eV on average."}, "notes": ["Whether the gap is direct is judged in the zone of the magnetic cell, which is twice as large as the crystal's primitive cell and folds its bands.", "HSE06 with spin–orbit coupling isn't set up here for magnets.", "Spin–orbit coupling, which is left out, may change this gap.", "An atomic sphere holds only a third to three quarters of a 4d or 5d ion's spin.", "The remaining notes are on the crystal's structure and ground state.", "The magnetic orders were compared without spin–orbit coupling, which is strong on Ir, and can change which is lowest.", "r²SCAN can choose the wrong magnetic order, or give one to a crystal that really has none."], "caution": "Some of these results are doubtful; see the notes after them.", "structure": {"cell": {"a": 9.163, "b": 9.646, "c": 6.757, "beta": 92.5}, "sites": [["Li", "4e", 0, 0.7391, 0.25], ["Sr", "4e", 0, 0.3924, 0.25], ["Sr", "8f", 0.1842, 0.0713, 0.3934], ["Ir", "4c", 0.25, 0.25, 0], ["O", "8f", 0.0721, 0.1524, 0.0553], ["O", "8f", 0.1297, 0.4138, 0.9137], ["O", "8f", 0.2264, 0.1843, 0.7184]], "relaxed_in": "r²SCAN", "starting_structure": "a calculated one from the Materials Project"}, "values": {"band_gap_eV": 1.58, "gap_type": "indirect, but nearly direct", "least_direct_gap_eV": 1.6, "band_gap_with_spin_orbit_eV": null, "sizes_of_the_largest_moments_within_atomic_spheres_μB": {"Ir": 0.89, "O": 0.17}}, "ground_state": {"method": "r²SCAN", "program": "The DFT code, and the DFT code for spin–orbit coupling, in r²SCAN's locally collinear form", "energy_above_hull_meV_per_atom": 0, "band_gap_eV": 0.37, "band_gap_with_spin_orbit_eV": 0.45, "magnetic_order": "antiferromagnetic"}, "notes_on_the_results": {"notes": ["HSE06 can hold up moments and open a false gap in a compound of a 4d or 5d metal that is really a metal, as many ruthenates and molybdates are.", "The remaining notes are on the crystal's structure and ground state.", "The crystal's relaxation began in space group R-3c with 22 atoms in the primitive cell, and didn't keep that symmetry.", "Against the structure on which the magnetic orders were first compared, the lowest one's relaxation strains the crystal by up to 1.3% and shifts atoms by up to 0.11 Å.", "By the formula's charges, its Ir has four 5d electrons, and in an octahedron spin–orbit coupling usually leaves such an ion with no moment (J = 0). So the real crystal may well have no moments on Ir, and no order of them. In our tests K₂OsBr₆ and Ba₂YIrO₆ kept their moments even with the coupling, though both are really non-magnetic (Warzanowski et al., doi:10.1103/PhysRevB.108.125120, 2023; and Hammerath et al., arXiv:1707.06027, 2017).", "The two runs' gaps are 0.47 eV with the coupling and 0.39 eV without it, and the gap that is given adds that change to the ground state's own. With the coupling, single spins ended up to 34° from their starting order and axis, so its changes include that.", "With spin–orbit coupling, Ir's spin density can point many ways within each atom, and r²SCAN has no unique form for that. The run with it takes the locally collinear form, which follows the spin's direction at each point. The gap and Ir's spin can depend strongly on that choice, and on the code. The projected form, which is the DFT code's default and takes only the spin along one axis, tends to give narrower gaps, and the multicollinear form wider ones. None is known to be the most accurate."]}, "run_times": {"this_property": ["HSE06 single point with band energies (44 atoms, 16 k-points, bands at 6 k-points, spin-polarised): 1.8 min on 32 vCPUs (AMD EPYC)."]}}